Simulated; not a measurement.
{"formula": "CrFe6Ge", "space_group": "Pm-3", "property": "plasma frequency and Fermi velocity", "method": {"name": "r²SCAN", "program": "The DFT code and BoltzTraP2 26.3.1", "known_error": "In our tests on 28 metals, its plasma frequencies missed the measured ones by 13% in the median and were mostly too high, most of all in the magnets Fe and FeSn, at 1.7 and 2.6 times the measured."}, "notes": ["BoltzTraP2 interpolated the bands from 121 irreducible k-points. The sums over the Fermi surface are at 300 K, without spin–orbit coupling. The plasma frequency is Drude's, unscreened. All electrons are taken to have one mean free path λ, which isn't calculated. Correlations that make electrons heavier are left out.", "These are the figures of the magnetic order that is given, and can change much with that order.", "The remaining notes are on the crystal's structure and ground state.", "r²SCAN puts the magnetic metals Cr, Fe and Co too low in energy beside many of their compounds, so one that has been made can seem unstable, most of all where that element is among its competing phases.", "r²SCAN can give a metal moments that are too large, or that the real one lacks, and can choose the wrong order."], "structure": {"cell": {"a": 4.623}, "sites": [["Cr", "1a", 0, 0, 0], ["Fe", "6f", 0.2482, 0, 0.5], ["Ge", "1b", 0.5, 0.5, 0.5]], "relaxed_in": "r²SCAN", "starting_structure": "a calculated one from the Alexandria database"}, "values": {"plasma_frequency_eV": 3.99, "rms_fermi_velocity_1e5_m_per_s": 3.53, "resistivity_times_mean_free_path_1e-16_ohm_m2": 13.4, "spin_polarisation_of_current_percent": 60}, "ground_state": {"method": "r²SCAN", "program": "dft", "energy_above_hull_meV_per_atom": 105, "magnetic_order": "ferrimagnetic"}, "notes_on_the_results": {"notes": ["The mean plasma frequency is 3.57 eV for the majority spin and 1.78 eV for the minority spin, which add in squares. In these sums the two spins have 0.21 and 0.39 states per eV and atom, with root-mean-square velocities of 5.36 and 1.95 × 10⁵ m/s. With one relaxation time, the current's spin polarisation is 60%, in favour of the majority spin."]}, "run_times": {"this_property": ["r²SCAN single point with band energies (8 atoms, 864 k-points, bands at 48 k-points, spin-polarised): 16 s on 4 vCPUs (Intel Xeon).", "r²SCAN single point with band energies, 2 runs (8 atoms, 864 k-points, spin-polarised): 14 s (bands at 121 k-points) and 15 s (bands at 320 k-points) on 16 vCPUs (Intel Xeon).", "BoltzTraP2, band interpolation and Boltzmann transport, 2 runs (8 atoms, 12 bands): 10 s (48 irreducible k-points) and 10 s (121 irreducible k-points) on 4 vCPUs (AMD EPYC).", "Together these used 10 vCPU-minutes."]}}